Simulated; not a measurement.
{"series": "Exchange of hydroxide, oxide or water for C₆H₆O₃, to give Ge(IV) with 1 × maltolate, at a net charge of q", "what_changes": "the net charge q, by protons", "about": "These values are gathered from the members' own records, and the series may have further members that aren't given here. A pair of members is compared in the methods that have both. The methods disagree on it if two put it in opposite orders, each by more than any stated margin, and it's otherwise too close to tell if one is within that margin. Signs are counted likewise. A percentage is null where the mean size is within the margin. Agreement between methods doesn't show that they're right.", "quantities": [{"quantity": "log₁₀ K of exchange, with 12 outer waters", "methods_and_checks": ["Single points in def2-TZVPD and SMD water, with any CCSD(T) in a local approximation (DLPNO) and near its basis limit, on B3LYP-D4's structures and vibrations of the lowest forms that a learned potential proposed, at 25 °C. Any CCSD(T) has ωB97M-V's outer waters. All methods share their arrangements, which scatter by about 6 kJ/mol a solute, so small differences between members may be chance. We found too few measured constants of this sort to check it. As a rough guide, this is the check of our binding constants. Against 553 binding constants that were measured, or follow from measured constants, ωB97M-V's values with 12 outer waters were 2.5 powers of ten off on average (50% of their mean size), with a mean error of +1.8."], "members": [{"member": "q = 0", "note": "[Ge(OH)₄] + C₆H₆O₃ ⇌ [Ge(C₆H₅O₃)(OH)₃(H₂O)].", "ωB97M-V": 6.2, "PBE0-D3(BJ)": 3.6, "r²SCAN-D4": 7.4, "CCSD(T)": 2.6}, {"member": "q = −1", "note": "[Ge(OH)₅]⁻ + C₆H₆O₃ ⇌ [Ge(C₆H₅O₃)(OH)₄]⁻ + H₂O.", "ωB97M-V": 8.9, "PBE0-D3(BJ)": 8.2, "r²SCAN-D4": 9.2, "CCSD(T)": 7.6}, {"member": "q = −2", "note": "[Ge(OH)₆]²⁻ + C₆H₆O₃ ⇌ [Ge(C₆H₅O₃)(OH)₅]²⁻ + H₂O.", "ωB97M-V": 3.6, "PBE0-D3(BJ)": 3.8, "r²SCAN-D4": 3.3}], "agreement": {"margin": 0.5, "all methods": {"on_each_member's_sign": {"agree": 3, "disagree": 0}, "on_each_pair's_order": {"agree": 2, "disagree": 0, "too_close_to_tell": 1}}, "PBE0-D3(BJ) against ωB97M-V": {"on_each_member's_sign": {"agree": 3, "disagree": 0}, "on_each_pair's_order": {"agree": 2, "disagree": 0, "too_close_to_tell": 1}, "mean_difference": -1.03, "mean_absolute_difference_as_percent_of_the_mean_size": 18.7, "mean_absolute_difference_in_changes_between_members_as_percent_of_their_mean_size": 52.8}, "r²SCAN-D4 against ωB97M-V": {"on_each_member's_sign": {"agree": 3, "disagree": 0}, "on_each_pair's_order": {"agree": 3, "disagree": 0}, "mean_difference": 0.4, "mean_absolute_difference_as_percent_of_the_mean_size": 9.6, "mean_absolute_difference_in_changes_between_members_as_percent_of_their_mean_size": 28.3}, "CCSD(T) against ωB97M-V": {"on_each_member's_sign": {"agree": 2, "disagree": 0}, "on_each_pair's_order": {"agree": 1, "disagree": 0}, "mean_difference": -2.45, "mean_absolute_difference_as_percent_of_the_mean_size": 32.5, "mean_absolute_difference_in_changes_between_members_as_percent_of_their_mean_size": 85.2}}}, {"quantity": "log₁₀ K of exchange, with no outer waters", "methods_and_checks": ["Single points in def2-TZVPD and SMD water, with any CCSD(T) in a local approximation (DLPNO) and near its basis limit, on B3LYP-D4's structures and vibrations of the lowest forms that a learned potential proposed, at 25 °C. Each species' form was chosen by ωB97M-V, allowing for outer waters, and so needn't be its lowest without them, or in another method. We found too few measured constants of this sort to check it. As a rough guide, this is the check of our binding constants. Against 553 binding constants that were measured, or follow from measured constants, ωB97M-V's values with no outer waters were 9.3 powers of ten off on average (185% of their mean size), with a mean error of +9.3."], "members": [{"member": "q = 0", "note": "[Ge(OH)₄] + C₆H₆O₃ ⇌ [Ge(C₆H₅O₃)(OH)₃(H₂O)].", "ωB97M-V": -1.1, "PBE0-D3(BJ)": -2.4, "r²SCAN-D4": 0.2, "LC-ωPBE-D3(BJ)": -2.9, "CCSD(T)": -4.8}, {"member": "q = −1", "note": "[Ge(OH)₅]⁻ + C₆H₆O₃ ⇌ [Ge(C₆H₅O₃)(OH)₄]⁻ + H₂O.", "ωB97M-V": 2.7, "PBE0-D3(BJ)": 2.2, "r²SCAN-D4": 3.6, "LC-ωPBE-D3(BJ)": 1.9, "CCSD(T)": 1.4}, {"member": "q = −2", "note": "[Ge(OH)₆]²⁻ + C₆H₆O₃ ⇌ [Ge(C₆H₅O₃)(OH)₅]²⁻ + H₂O.", "ωB97M-V": 2.0, "PBE0-D3(BJ)": 1.7, "r²SCAN-D4": 2.3, "LC-ωPBE-D3(BJ)": 1.4}], "agreement": {"margin": 0.5, "all methods": {"on_each_member's_sign": {"agree": 2, "disagree": 0, "too_close_to_tell": 1}, "on_each_pair's_order": {"agree": 2, "disagree": 0, "too_close_to_tell": 1}}, "PBE0-D3(BJ) against ωB97M-V": {"on_each_member's_sign": {"agree": 3, "disagree": 0}, "on_each_pair's_order": {"agree": 2, "disagree": 0, "too_close_to_tell": 1}, "mean_difference": -0.7, "mean_absolute_difference_as_percent_of_the_mean_size": 36.2, "mean_absolute_difference_in_changes_between_members_as_percent_of_their_mean_size": 26.3}, "r²SCAN-D4 against ωB97M-V": {"on_each_member's_sign": {"agree": 2, "disagree": 0, "too_close_to_tell": 1}, "on_each_pair's_order": {"agree": 3, "disagree": 0}, "mean_difference": 0.833, "mean_absolute_difference_as_percent_of_the_mean_size": 43.1, "mean_absolute_difference_in_changes_between_members_as_percent_of_their_mean_size": 26.3}, "LC-ωPBE-D3(BJ) against ωB97M-V": {"on_each_member's_sign": {"agree": 3, "disagree": 0}, "on_each_pair's_order": {"agree": 2, "disagree": 0, "too_close_to_tell": 1}, "mean_difference": -1.07, "mean_absolute_difference_as_percent_of_the_mean_size": 55.2, "mean_absolute_difference_in_changes_between_members_as_percent_of_their_mean_size": 31.6}, "CCSD(T) against ωB97M-V": {"on_each_member's_sign": {"agree": 2, "disagree": 0}, "on_each_pair's_order": {"agree": 1, "disagree": 0}, "mean_difference": -2.5, "mean_absolute_difference_as_percent_of_the_mean_size": 131.6, "mean_absolute_difference_in_changes_between_members_as_percent_of_their_mean_size": 63.2}}}, {"quantity": "the product's shortest bond from the centre to that ligand, in Å", "methods_and_checks": ["B3LYP-D4 in C-PCM water, with no outer waters. Each species' form was chosen by ωB97M-V, allowing for outer waters, and so needn't be its lowest without them, or in another method."], "members": [{"member": "q = 0", "note": "In [Ge(C₆H₅O₃)(OH)₃(H₂O)].", "B3LYP-D4": 1.906}, {"member": "q = −1", "note": "In [Ge(C₆H₅O₃)(OH)₄]⁻.", "B3LYP-D4": 1.993}, {"member": "q = −2", "note": "In [Ge(C₆H₅O₃)(OH)₅]²⁻.", "B3LYP-D4": 2.029}]}]}